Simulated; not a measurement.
{"formula": "YCoP", "space_group": "P6_3/mmc", "property": "relaxed structure and formation energy", "method": {"name": "r²SCAN", "program": "dft", "known_error": "On magnetic metals in our tests, it missed measured formation enthalpies by 0.08 eV per atom and volumes by 2% on average. Its competing phases and elements may have used any of our builds. Put on one zero, their energies agreed within 0.13 meV per atom in nine of ten, but about one magnetic run in fifty ended in another state."}, "notes": ["A learned potential took the relaxation's first steps, and DFT finished it. No distortion of lower symmetry was looked for, except any that an order of spins or orbitals brings, so the crystal may be unstable against one.", "The hull is built from a list of measured and predicted phases of these elements, in the same method. Most of those were relaxed by a learned potential and then loosely by DFT, which in a few left the potential's cell as it was.", "In our tests the cohesive energies of 22 transition metals missed by 0.4 eV per atom on average, and a compound carries its elements' errors in proportion.", "The states at the Fermi level are averaged over about 0.1 eV.", "A label such as Y1 counts that element's sites, in the structure's order.", "The formation energy is relative to hcp Y (ferromagnetic in r²SCAN, unlike the real metal; the moments lower that metal by about 40 meV per Y atom), ferromagnetic fcc Co (lower in r²SCAN than its usual form) and black P (measured enthalpies usually start from red P or else from white P, which lies higher).", "r²SCAN puts the magnetic metals Cr, Fe and Co too low in energy beside many of their compounds, so one that has been made can seem unstable, most of all where that element is among its competing phases. In our tests, the formation energies of CoSb, Co₂P, Zr₂Co, HfCo₂, FeGe, FeSi and Cr₃Si lay about 0.1 to 0.2 eV per atom above measured ones, but those of Pt's alloys with Cr or Fe (CrPt₃, FePt, FePt₃ and Fe₃Pt) lay about as far below.", "r²SCAN can give a metal moments that are too large, or that the real one lacks, and can choose the wrong order."], "caution": "Some of these results are doubtful; see the notes after them.", "values": {"formation_energy_eV_per_atom": -1.079, "energy_above_hull_meV_per_atom": 169, "cohesive_energy_eV_per_atom": 5.16, "band_gap_eV": 0.0, "states_at_fermi_level_per_eV_per_atom": 0.49, "unenhanced_sommerfeld_coefficient_mJ_per_K2_per_mol_of_atoms": 1.16, "density_g_per_cm3": 5.88, "volume_Å3_per_atom": 16.85, "magnetic_order": "ferromagnetic", "kind_of_order_is_decided_in_this_method": false, "net_moment_μB_per_formula_unit": 0.52, "dimensions_of_bonding": 3, "is_polar": false, "nearest_neighbours_Å": {"Co–P": 2.21, "Y–Co": 2.95, "Y–P": 2.97}, "neighbours": {"Y1": "6 P at 2.97 Å and 6 Co at 3.00 Å [YP₆ octahedron, angles 80 to 100°]", "Y2": "6 Co at 2.95 Å and 6 P at 2.99 Å [YP₆ trigonal prism]", "Co": "3 P at 2.21 Å and 6 Y (3 at 2.95 and 3 at 3.00 Å) [CoP₃ trigonal plane]", "P": "3 Co at 2.21 Å and 6 Y (3 at 2.97 and 3 at 2.99 Å) [PCo₃Y₆ tricapped trigonal prism]"}, "shortest_distances_of_other_pairs_Å": {"Y–Y": 3.83, "Co–Co": 3.83}, "lowest_mixture_of_other_formulas": [{"formula": "YP", "space_group": "Fm-3m", "share_of_atoms": 0.667, "formation_energy_eV_per_atom": -1.872, "structure_is_from": "the Materials Project"}, {"formula": "Co", "share_of_atoms": 0.333}], "energy_above_that_mixture_meV_per_atom": 169}, "structure": {"cell": {"a": 3.825, "c": 15.955}, "sites": [["Y", "2a", 0, 0, 0], ["Y", "2b", 0, 0, 0.25], ["Co", "4f", "1/3", "2/3", 0.1277], ["P", "4f", "1/3", "2/3", 0.624]], "relaxed_in": "r²SCAN", "before_relaxation": {"source": "a guess, made by putting other elements into another crystal's structure, and relaxing or resizing it with learned potentials", "space_group": "P6_3/mmc", "cell": {"a": 3.813, "c": 15.949}, "sites": [["Y", "2a", 0, 0, 0], ["Y", "2b", 0, 0, 0.25], ["Co", "4f", "1/3", "2/3", 0.1267], ["P", "4f", "1/3", "2/3", 0.6239]]}}, "notes_on_the_results": {"notes": ["Through its 6 P, each Y shares faces with 2 Y, edges with 6 Y and 6 Co, and corners with 12 Y (Y–P–Y 136°) and 6 Co. Through its 3 P, Co shares edges with 6 Y, and corners with 6 Y and 6 Co (Co–P–Co 120°).", "Another structure of this formula, one from Alexandria in space group I4_1md, lies 6 meV per atom below the crystal. That structure has a formation energy of −1.085 eV per atom and 16.7 Å³ per atom, and is listed with 6 atoms in its primitive cell. On its own mesh of k-points, that structure's gap is zero in r²SCAN (a full calculation may find another magnetic order, and a gap that differs by about 1 eV).", "The relaxed crystal is itself among the listed phases, one built by analogy with a form of YNiP.", "The magnetic order is undecided, since the lowest states are too close to rank with confidence."]}, "run_times": {"relaxation_and_ground_state": ["The learned potential PET-OMat, first guess at the structure, which DFT may not use (12 atoms): 7 s on 4 vCPUs (Intel Xeon).", "r²SCAN single point, 5 runs (12 atoms): from 13 s (300 k-points, light settings) to 37 s (300 k-points, spin-polarised, light settings) on 4 vCPUs, summing to 1.8 min.", "r²SCAN single point, 8 runs (spin-polarised): from 8 s (12 atoms, 300 k-points, light settings) to 60 s (24 atoms, 150 k-points, light settings) on 16 vCPUs (Intel Xeon), summing to 4.0 min.", "r²SCAN relaxation, 5 runs (12 atoms, spin-polarised): from 22 s (676 k-points, 4 steps) to 31 s (300 k-points, 5 steps) on 16 vCPUs (Intel Xeon), summing to 2.1 min.", "r²SCAN single point with band energies (12 atoms, 676 k-points, bands at 123 k-points, spin-polarised): 27 s on 16 vCPUs (Intel Xeon).", "Together these used 1.9 vCPU-hours."]}}